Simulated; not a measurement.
{"formula": "ZnMoO4", "space_group": "C2/m", "property": "large polarons", "method": {"name": "r²SCAN, by Fröhlich's model and Feynman's solution of it, from the band masses, the Born charges and the vibrations at Γ", "program": "dft", "known_error": "In our tests on six simple semiconductors and halides, the electrons' coupling lay within 20% of the value that follows from measurements in five (listed by Devreese, arXiv:cond-mat/0004497) and was half of it in CuCl (whose measured phonon we took from memory), and holes, edges of d or f bands and compounds of Pb, Bi or Po weren't tested."}, "notes": ["Masses are in electron masses, at the polar phonons' energy from each band edge, and α is the Fröhlich coupling. The model leaves out short-range forces, which can trap a carrier whatever its α.", "Here k is in the reciprocal vectors of the cell that is given.", "The remaining notes are on the crystal's structure and ground state.", "In a wide-gap oxide of Ti, V, Nb, Ta, Mo or W, the gap in r²SCAN is typically 0 to 15% below the measured edge of absorption, by our tests."], "caution": "Some of these results are doubtful; see the notes after them.", "values": {"electron_frohlich_coupling": 5.07, "electron_polaron_binding_meV": 291, "electron_polaron_mass_m_e": null, "hole_frohlich_coupling": null, "hole_polaron_binding_meV": null, "hole_polaron_mass_m_e": null, "mean_longitudinal_polar_phonon_meV": 54}, "structure": {"cell": {"a": 10.301, "b": 9.296, "c": 7.025, "beta": 107.1}, "sites": [["Zn", "4g", 0, 0.1811, 0], ["Zn", "4i", 0.2025, 0, 0.3574], ["Mo", "4h", 0, 0.2496, 0.5], ["Mo", "4i", 0.2695, 0, 0.904], ["O", "4i", 0.141, 0, 0.0393], ["O", "4i", 0.1982, 0, 0.6435], ["O", "8j", 0.0414, 0.1526, 0.3026], ["O", "8j", 0.1347, 0.3444, 0.029], ["O", "8j", 0.1418, 0.3553, 0.6091]], "relaxed_in": "r²SCAN", "starting_structure": "a guess, made by putting other elements into another crystal's structure, and relaxing or resizing it with learned potentials"}, "ground_state": {"method": "r²SCAN", "program": "dft", "energy_above_hull_meV_per_atom": 14, "magnetic_order": "none"}, "notes_on_the_results": {"notes": ["ε∞ is 3.76 and ε₀ is 9.66, and 1/ε∞ − 1/ε₀, as a mean over directions, is 0.162. The longitudinal polar modes that screen most lie between 24 and 124 meV. One mean stands for them only roughly.", "Electrons, at Γ: the conductivity mass is 3.4, and α uses ⟨√m⟩² = 3.4. Summed over the polar modes, α is 5.07, and with a mean phonon of 53 meV the length √(ħ/2mω) is 4.6 Å. The polaron is bound by 291 meV, and its mass is 16. With the band's anisotropy, the coupling adds to the polaron's mass, to first order, as α = 5.80 would in a round band. By direction and band, the masses run from about 1.8 to 13 or more, so one mass stands for them only roughly. The polaron's mass counts as no value, since at so strong a coupling it rises steeply with any error in α, and the carrier may trap itself.", "Holes, at the zone-boundary point k = (1, 0, 0): the conductivity mass is 5.5, and α uses ⟨√m⟩² = 4.7. Summed over the polar modes, α is 5.79, and with a mean phonon of 55 meV the length √(ħ/2mω) is 3.9 Å. The polaron is bound by 351 meV, and its mass is 54. With the band's anisotropy, the coupling adds to the polaron's mass, to first order, as α = 7.76 would in a round band. By direction and band, the masses run from about 1.8 to 20 or more, so one mass stands for them only roughly. The polaron's binding and mass are unsure, since so strongly coupled a carrier may well trap itself and hop, which a large polaron's model doesn't describe. Many carriers would lie further from the edge than the band was followed, so the conductivity mass and the polaron's mass are rough. None of these numbers for the holes counts as a value, since in some directions their band turns back short of the energy at which its mass is fitted, so that the fitted masses jump from one direction to the next, and since in r²SCAN another valley at a point near k = (0.22, 0, 0.33), or a flat stretch of the band, lies within 0.05 eV of their edge, and the model leaves that out.", "Each band within 0.12 eV of an edge is calculated out to 0.4 Å⁻¹ from it, and interpolated smoothly between the calculated directions. The conductivity mass is from the carriers' mean squared speed in those bands, by Boltzmann's weights. Their kT is set to two fifths of the phonons' energy, so that a parabolic band's current would be carried at that energy.", "For the coupling and the range of masses, a band is taken as a parabola in each direction, which understates α and the polaron's mass where it flattens further out. Where it doesn't reach the phonons' energy, the parabola is fitted where it comes nearest to that, and is rough. In the coupling, a split-off band counts by its Boltzmann factor at 300 K, or is left out if it's over 0.04 eV away and flat in some direction. A polaron's mass is the conductivity mass times the factor that Feynman's whole solution gives for the ellipsoid that best fits its band.", "The lowest vibration at Γ, at 14 cm⁻¹, is too near zero to tell whether the crystal would distort.", "The remaining notes are on the crystal's structure and ground state.", "The crystal lies 14 meV per atom above another structure of this formula, one from the Materials Project in space group P2/c.", "Another structure of this formula, a measured one (COD 1528282) in space group P-1, lies 13 meV per atom below the crystal."]}, "run_times": {"this_property": ["r²SCAN DFPT Γ-point phonons, permittivity and Born charges with their ground state (24 atoms, 36 k-points, further k-points of its own for the field's response): 1.8 min on 16 vCPUs (Intel Xeon).", "r²SCAN single point with band energies, 6 runs (24 atoms, 36 k-points): from 6 s (bands at 34 k-points) to 15 s (bands at 17 k-points) on 16 vCPUs, summing to 65 s.", "r²SCAN single point with band energies (24 atoms, 36 k-points, bands at 1 k-point): 12 s on 4 vCPUs (Intel Xeon).", "Together these used 47 vCPU-minutes."]}}